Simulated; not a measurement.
{"formula": "Sr2CoMoO6", "space_group": "P-1", "property": "dielectric response", "method": {"name": "r²SCAN+U (U = 2.3 eV on Co and 2.7 eV on Mo) finite displacements for the vibrations and the Born charges, by forces and Berry phases, and HSE06 perturbation theory for the electronic permittivity, at 0 K, in its magnetic order", "program": "dft", "known_error": "In our tests of this method on magnetic insulators in which HSE06 gave a value, most of them with a U, the electronic permittivity was typically 5% from the measured one (12 crystals, whose mean errors reached 10%), and the static one typically 7% (15, many measured at room temperature, whose mean errors reached 21%)."}, "notes": ["Perturbation theory here doesn't take r²SCAN with spin, so the electronic permittivity is HSE06's, on the same structure.", "The indices and the reflectance, at normal incidence, hold well below the gap and above the vibrations, and the polarisability is by Clausius and Mossotti's relation. A single permittivity is a mean over directions, and the single index and the reflectance follow from the mean electronic permittivity. The principal indices are listed lowest first, and the birefringence is their spread.", "Tensors have x along a and y in the plane of a and b, and a Born tensor is that of the atom at its site's listed position, with a row for each direction of the field. An element's sites are numbered in the structure's order.", "The listed frequencies are harmonic, at Γ and transverse, with each degenerate set given once. Stability away from Γ wasn't calculated.", "The remaining notes are on the crystal's structure and ground state.", "In our tests on oxides, the gap in r²SCAN with a U missed measured ones by 0.5 eV on average, and was about as often too wide as too narrow.", "r²SCAN+U can choose the wrong magnetic order, or give one to a crystal that really has none.", "With a U, an order of the d orbitals can distort a crystal far more than it really does."], "caution": "The crystal's structure or ground state is in some doubt; see the notes after the results.", "structure": {"cell": {"a": 5.573, "b": 5.582, "c": 5.591, "alpha": 119.51, "beta": 119.88, "gamma": 90.26}, "sites": [["Sr", "2i", 0.2522, 0.747, 0.4996], ["Co", "1a", 0, 0, 0], ["Mo", "1e", 0.5, 0.5, 0], ["O", "2i", 0.2219, 0.7017, 0.9925], ["O", "2i", 0.2752, 0.2067, 0.9616], ["O", "2i", 0.2832, 0.2809, 0.5206]], "relaxed_in": "r²SCAN+U (U = 2.3 eV on Co and 2.7 eV on Mo)", "starting_structure": "a calculated one from the Materials Project"}, "values": {"static_permittivity": 24.4, "electronic_permittivity": 4.89, "ionic_permittivity": 19.6, "refractive_index": 2.21, "principal_refractive_indices": [2.207, 2.211, 2.215], "birefringence": 0.008, "reflectance_below_the_gap": 0.142, "electronic_polarisability_Å3_per_formula_unit": 16.7, "static_permittivity_tensor": [[24.0, 0.1, 1.3], [0.1, 26.3, -4.4], [1.3, -4.4, 23.0]], "electronic_permittivity_tensor": [[4.88, 0.01, 0], [0.01, 4.88, 0.01], [0, 0.01, 4.9]], "born_charges_e": [{"site": "Sr", "mean": 2.57, "tensor": [[2.54, 0.05, 0.02], [-0.09, 2.53, 0.05], [-0.06, 0, 2.63]]}, {"site": "Co", "mean": 2.66, "tensor": [[2.64, -0.11, -0.04], [0.16, 2.76, -0.09], [0.05, 0.02, 2.58]]}, {"site": "Mo", "mean": 7.79, "tensor": [[7.82, 0.08, 0.02], [-0.03, 7.8, 0.04], [-0.03, 0.02, 7.76]]}, {"site": "O1", "mean": -2.6, "tensor": [[-3.39, 1.21, 0.03], [1.3, -2.66, 0.05], [-0.04, 0.05, -1.76]]}, {"site": "O2", "mean": -2.61, "tensor": [[-2.68, -1.26, -0.18], [-1.24, -3.38, -0.23], [-0.12, -0.14, -1.77]]}, {"site": "O3", "mean": -2.58, "tensor": [[-1.71, 0.02, 0.14], [-0.04, -1.76, 0.15], [0.21, 0.07, -4.27]]}], "infrared_active_frequencies_cm-1": [131, 137, 159, 212, 226, 234, 252, 258, 296, 332, 338, 346, 591, 597, 607], "permittivity_that_each_adds": [4.09, 2.68, 1.24, 1.58, 1.4, 0.93, 1.06, 0.54, 0.02, 1.28, 1.29, 1.59, 0.64, 0.63, 0.57], "other_optical_frequencies_cm-1": [53, 58, 130, 134, 144, 185, 430, 438, 445, 544, 547, 803], "highest_polar_longitudinal_frequency_cm-1": 763}, "ground_state": {"method": "r²SCAN+U", "program": "dft", "energy_above_hull_meV_per_atom": 0, "magnetic_order": "antiferromagnetic"}, "notes_on_the_results": {"notes": ["Of the 19.6 that the ions add to the mean permittivity, 4.09 comes from the vibration at 131 cm⁻¹ (kinetic energy 56% Sr, 29% O and 11% Mo), 2.68 from that at 137 cm⁻¹ (58% Sr, 22% O and 12% Mo) and 1.59 from that at 346 cm⁻¹ (48% O and 48% Mo). The polar vibrations' mean frequency, weighted by what each adds and taken over inverse squares, is 184 cm⁻¹.", "The lowest optical vibration's kinetic energy is 97% O, and the highest one's 100% O.", "The structure's symmetry forbids piezoelectricity.", "For comparison, the crystal was relaxed again and calculated wholly in PBEsol, with a U of 3.32 eV on Co and 4.38 eV on Mo. Its volume there is 1.7% smaller. Its gap on the k-mesh is then 1.55 eV. That gives a mean electronic permittivity of 6.01 and a static one of 26.2, with the lowest vibration at 54 cm⁻¹. That relaxation, and any run in PBEsol with phonons or Berry phases, count in this record's times, but not in its values.", "The remaining notes are on the crystal's structure and ground state.", "The crystal's relaxation began in space group I4/m with 10 atoms in the primitive cell, and didn't keep that symmetry."]}, "run_times": {"this_property": ["r²SCAN+U finite-difference Γ-point phonons with their ground state (20 atoms, 75 k-points, spin-polarised): 17 min on 16 vCPUs (AMD EPYC).", "r²SCAN+U single point with Berry-phase polarisation, 31 runs (20 atoms, 108 k-points, spin-polarised): 15 to 84 s each on 16 vCPUs, summing to 18 min.", "HSE06 single point (20 atoms, 24 k-points, spin-polarised): 5.8 min on 16 vCPUs (AMD EPYC).", "HSE06 DFPT permittivity and Born charges with their ground state (20 atoms, 24 k-points, further k-points of its own for the field's response, spin-polarised): 13 min on 32 vCPUs (Intel Xeon).", "PBEsol+U single point, 4 runs (20 atoms, spin-polarised): from 14 s (24 k-points, light settings) to 37 s (32 k-points) on 4 vCPUs (AMD EPYC), summing to 92 s.", "PBEsol+U search for the lowest filling of the orbitals, 2 runs (20 atoms, 12 k-points, spin-polarised, light settings): 11 s to 1.7 min each on 4 vCPUs (AMD EPYC).", "PBEsol+U relaxation, 2 runs (20 atoms, spin-polarised): 48 s (168 k-points, 2 steps) and 61 s (32 k-points, 16 steps) on 16 vCPUs (AMD EPYC).", "PBEsol+U single point with band energies, 2 runs (20 atoms, 168 k-points, spin-polarised): 28 s (bands at 21 k-points) and 38 s (bands at 134 k-points) on 16 vCPUs (AMD EPYC).", "PBEsol+U DFPT Γ-point phonons, permittivity and Born charges with their ground state (20 atoms, 75 k-points, 144-point k-mesh for the field's response in a reduced basis, spin-polarised): 43 min on 16 vCPUs (AMD EPYC).", "Together these used 30 vCPU-hours."]}}